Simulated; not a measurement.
{"series": "C on Se's site in different crystals", "what_changes": "the host, in order of its band gap", "about": "These values are gathered from the members' own records, and the series may have further members that aren't given here. A pair of members is compared in the methods that have both. The methods disagree on it if two put it in opposite orders, each by more than any stated margin, and it's otherwise too close to tell if one is within that margin. Signs are counted likewise. A percentage is null where the mean size is within the margin. Agreement between methods doesn't show that they're right.", "quantities": [{"quantity": "the donor level, at which it stops being positive, in eV below the conduction-band bottom", "methods_and_checks": ["Each member is one guest atom in a supercell at one k-point, corrected for the cell's size, and usually by a larger cell in r²SCAN, which in narrow gaps has four. With VASP its structures were searched for in PBEsol and relaxed in r²SCAN, with rVV10 where that is named. The hybrids HSE06 and DD-RSH-CAM, in our DFT code, start mainly from those and from each other's, and r²SCAN's levels are set against HSE06's band edges, so the three aren't independent. Spin–orbit coupling is left out. Where an element has several sites, members may be on different ones. A value that isn't settled is left out, and the members' own records have further doubts. On 104 measured levels r²SCAN was 14% of the gap off on average, which passed our mark. It missed on 3d metals on a site and in Ge. On 105 measured levels HSE06 was 13% of the gap off on average, which passed our mark. It missed on 3d metals on a site, on interstitials and in Ge. On 98 measured levels DD-RSH-CAM was 16% of the gap off on average, which passed our mark. It missed on 3d metals on a site, on interstitials, in Ge, on single acceptors, on interstitial hydrogen and on 3d metals. The tests of the method as it's run here weren't blind: the calculation, and our rules for which values count, were refined after results on those cases had been seen, though nothing was fitted to them. In earlier blind tests against measurement, all three passed our mark on hydrogen and missed it on single donors, and r²SCAN passed it on 3d metals and missed it on single acceptors. A level in the gap is never negative, so the tally of signs says nothing here."], "members": [{"member": "PbSe (Fm-3m)", "note": "None is counted, though there may be one, in each method."}, {"member": "As2Se3 (C2/m)", "note": "None is counted, though there may be one, in r²SCAN+rVV10. It isn't settled in HSE06 and DD-RSH-CAM."}, {"member": "InSe (R3m)", "note": "None is counted, though there may be one, in each method."}, {"member": "MoSe2 (P6_3/mmc)", "note": "None is counted, though there may be one, in each method."}, {"member": "GeSe (Pnma)", "note": "None is counted, though there may be one, in each method."}, {"member": "CdSe (P6_3mc)", "note": "It is (+2/0) in each method.", "r²SCAN+rVV10": 1.33, "HSE06": 1.06, "DD-RSH-CAM": 1.37}, {"member": "Ge4Se3S (P-1)", "note": "None is counted, though there may be one, in each method."}, {"member": "Sb2Se3 (Pnma)", "note": "It is (+2/−2) in each method.", "r²SCAN+rVV10": 0.76, "HSE06": 0.74, "DD-RSH-CAM": 0.69}, {"member": "WSe2 (P6_3/mmc)", "note": "None is counted, though there may be one, in r²SCAN+rVV10. It isn't settled in HSE06 and DD-RSH-CAM."}, {"member": "As2Se3 (P2_1/c)", "note": "It is (+2/0) in each method.", "r²SCAN+rVV10": 1.85, "HSE06": 1.81, "DD-RSH-CAM": 1.85}, {"member": "GeSe2 (I-42d)", "note": "It is (+1/−1) in each method.", "r²SCAN+rVV10": 1.62, "HSE06": 1.59, "DD-RSH-CAM": 1.78}, {"member": "ZnSe (F-43m)", "note": "None is counted, though there may be one, in each method."}, {"member": "MgZn7Se8 (F-43m)", "note": "It is (+1/−1) in r²SCAN.", "r²SCAN": 2.1, "HSE06": 2.04, "DD-RSH-CAM": 2.56}, {"member": "MgZn3Se4 (P-43m)", "r²SCAN": 2.21, "HSE06": 1.98, "DD-RSH-CAM": 2.54}, {"member": "Zn4SeS3 (P-43m)", "note": "It is (+2/0) in each method.", "r²SCAN": 2.65, "HSE06": 2.54, "DD-RSH-CAM": 2.88}], "agreement": {"margin": 0.05, "all methods": {"on_each_member's_sign": {"agree": 7, "disagree": 0}, "on_each_pair's_order": {"agree": 20, "disagree": 1}}, "DD-RSH-CAM against HSE06": {"on_each_member's_sign": {"agree": 7, "disagree": 0}, "on_each_pair's_order": {"agree": 20, "disagree": 0, "too_close_to_tell": 1}, "mean_difference": 0.273, "mean_absolute_difference_as_percent_of_the_mean_size": 17.1, "mean_absolute_difference_in_changes_between_members_as_percent_of_their_mean_size": 37.9}, "r²SCAN+rVV10 against HSE06": {"on_each_member's_sign": {"agree": 4, "disagree": 0}, "on_each_pair's_order": {"agree": 6, "disagree": 0}, "mean_difference": 0.09, "mean_absolute_difference_as_percent_of_the_mean_size": 6.9, "mean_absolute_difference_in_changes_between_members_as_percent_of_their_mean_size": 20.3}, "r²SCAN against HSE06": {"on_each_member's_sign": {"agree": 3, "disagree": 0}, "on_each_pair's_order": {"agree": 2, "disagree": 1}, "mean_difference": 0.133, "mean_absolute_difference_as_percent_of_the_mean_size": 6.1, "mean_absolute_difference_in_changes_between_members_as_percent_of_their_mean_size": 30.4}}}, {"quantity": "the acceptor level, at which it turns negative, in eV above the valence-band top", "methods_and_checks": ["Each member is one guest atom in a supercell at one k-point, corrected for the cell's size, and usually by a larger cell in r²SCAN, which in narrow gaps has four. With VASP its structures were searched for in PBEsol and relaxed in r²SCAN, with rVV10 where that is named. The hybrids HSE06 and DD-RSH-CAM, in our DFT code, start mainly from those and from each other's, and r²SCAN's levels are set against HSE06's band edges, so the three aren't independent. Spin–orbit coupling is left out. Where an element has several sites, members may be on different ones. A value that isn't settled is left out, and the members' own records have further doubts. On 104 measured levels r²SCAN was 14% of the gap off on average, which passed our mark. It missed on 3d metals on a site and in Ge. On 105 measured levels HSE06 was 13% of the gap off on average, which passed our mark. It missed on 3d metals on a site, on interstitials and in Ge. On 98 measured levels DD-RSH-CAM was 16% of the gap off on average, which passed our mark. It missed on 3d metals on a site, on interstitials, in Ge, on single acceptors, on interstitial hydrogen and on 3d metals. The tests of the method as it's run here weren't blind: the calculation, and our rules for which values count, were refined after results on those cases had been seen, though nothing was fitted to them. In earlier blind tests against measurement, all three passed our mark on hydrogen and missed it on single donors, and r²SCAN passed it on 3d metals and missed it on single acceptors. A level in the gap is never negative, so the tally of signs says nothing here."], "members": [{"member": "PbSe (Fm-3m)", "note": "A hydrogen-like model gives it in each method.", "r²SCAN+rVV10": 0.0, "HSE06": 0.0, "DD-RSH-CAM": 0.0}, {"member": "As2Se3 (C2/m)", "note": "It is (0/−2) in r²SCAN+rVV10. It isn't settled in HSE06 and DD-RSH-CAM.", "r²SCAN+rVV10": 0.27}, {"member": "InSe (R3m)", "note": "It isn't settled in r²SCAN+rVV10.", "HSE06": 0.25, "DD-RSH-CAM": 0.36}, {"member": "MoSe2 (P6_3/mmc)", "r²SCAN+rVV10": 0.8, "HSE06": 0.76, "DD-RSH-CAM": 0.78}, {"member": "GeSe (Pnma)", "note": "It is (0/−2) in r²SCAN+rVV10. A spread carrier makes it less sure in HSE06 and DD-RSH-CAM.", "r²SCAN+rVV10": 0.24, "HSE06": 0.29, "DD-RSH-CAM": 0.18}, {"member": "CdSe (P6_3mc)", "r²SCAN+rVV10": 0.71, "HSE06": 0.73, "DD-RSH-CAM": 1.13}, {"member": "Ge4Se3S (P-1)", "note": "A spread carrier makes it less sure in HSE06 and DD-RSH-CAM.", "r²SCAN+rVV10": 0.25, "HSE06": 0.24, "DD-RSH-CAM": 0.19}, {"member": "Sb2Se3 (Pnma)", "note": "It is (+2/−2) in each method.", "r²SCAN+rVV10": 0.66, "HSE06": 0.7, "DD-RSH-CAM": 0.68}, {"member": "WSe2 (P6_3/mmc)", "r²SCAN+rVV10": 0.78, "HSE06": 0.75, "DD-RSH-CAM": 0.79}, {"member": "As2Se3 (P2_1/c)", "note": "It is (0/−2) in each method.", "r²SCAN+rVV10": 1.56, "HSE06": 1.69, "DD-RSH-CAM": 1.75}, {"member": "GeSe2 (I-42d)", "note": "It is (+1/−1) in each method.", "r²SCAN+rVV10": 0.76, "HSE06": 0.85, "DD-RSH-CAM": 1.07}, {"member": "ZnSe (F-43m)", "note": "It is probably shallower than is given in r²SCAN.", "r²SCAN": 0.22, "HSE06": 0.49, "DD-RSH-CAM": 0.93}, {"member": "MgZn7Se8 (F-43m)", "note": "It is (+1/−1) in r²SCAN.", "r²SCAN": 0.4, "HSE06": 0.57, "DD-RSH-CAM": 1.05}, {"member": "MgZn3Se4 (P-43m)", "r²SCAN": 0.69, "HSE06": 0.69, "DD-RSH-CAM": 1.22}, {"member": "Zn4SeS3 (P-43m)", "r²SCAN": 0.83, "HSE06": 0.82, "DD-RSH-CAM": 1.36}], "agreement": {"margin": 0.05, "all methods": {"on_each_member's_sign": {"agree": 13, "disagree": 0, "too_close_to_tell": 1}, "on_each_pair's_order": {"agree": 67, "disagree": 12, "too_close_to_tell": 12}}, "DD-RSH-CAM against HSE06": {"on_each_member's_sign": {"agree": 13, "disagree": 0, "too_close_to_tell": 1}, "on_each_pair's_order": {"agree": 69, "disagree": 10, "too_close_to_tell": 12}, "mean_difference": 0.19, "mean_absolute_difference_as_percent_of_the_mean_size": 34.2, "mean_absolute_difference_in_changes_between_members_as_percent_of_their_mean_size": 64.0}, "r²SCAN+rVV10 against HSE06": {"on_each_member's_sign": {"agree": 8, "disagree": 0, "too_close_to_tell": 1}, "on_each_pair's_order": {"agree": 27, "disagree": 0, "too_close_to_tell": 9}, "mean_difference": -0.0278, "mean_absolute_difference_as_percent_of_the_mean_size": 6.8, "mean_absolute_difference_in_changes_between_members_as_percent_of_their_mean_size": 12.5}, "r²SCAN against HSE06": {"on_each_member's_sign": {"agree": 4, "disagree": 0}, "on_each_pair's_order": {"agree": 6, "disagree": 0}, "mean_difference": -0.107, "mean_absolute_difference_as_percent_of_the_mean_size": 17.5, "mean_absolute_difference_in_changes_between_members_as_percent_of_their_mean_size": 91.0}}}, {"quantity": "formation energy from the elements at 0 K, with the Fermi level in mid-gap, in eV", "methods_and_checks": ["The guest comes from its element at 0 K, and any atom that it replaces returns to its own, so no compound limits their chemical potentials. The Fermi level is in the middle of HSE06's gap, and each method has its own lowest charge there. The elements have r²SCAN's structures and magnetic orders in each method, but for weak moments and moves worth under 0.05 eV, and any change that r²SCAN found in a larger supercell is added in each. Unless it's noted otherwise, the r²SCAN and rev-vdW-DF2 values are VASP's, shifted by our DFT code's difference from it on single points in r²SCAN. The HSE06 value comes from the same code and supercells as its levels, with no dispersion forces. The rev-vdW-DF2 value comes from single points in VASP on r²SCAN's structures and spins, at each charge within 0.5 eV of the lowest in r²SCAN. HSE06's and rev-vdW-DF2's formation energies haven't been checked against measurements."], "members": [{"member": "PbSe (Fm-3m)", "r²SCAN+rVV10": 5.47, "HSE06": 5.64, "rev-vdW-DF2": 5.08}, {"member": "Bi2Se3 (R-3m)", "r²SCAN+rVV10": 5.26, "rev-vdW-DF2": 5.17}, {"member": "As2Se3 (C2/m)", "r²SCAN+rVV10": 3.37, "rev-vdW-DF2": 3.77}, {"member": "InSe (R3m)", "r²SCAN+rVV10": 4.94, "HSE06": 5.05, "rev-vdW-DF2": 4.78}, {"member": "MoSe2 (P6_3/mmc)", "r²SCAN+rVV10": 3.36, "HSE06": 3.44, "rev-vdW-DF2": 3.24}, {"member": "GeSe (Pnma)", "r²SCAN+rVV10": 3.19, "HSE06": 3.35, "rev-vdW-DF2": 3.26}, {"member": "CdSe (P6_3mc)", "r²SCAN+rVV10": 6.37, "HSE06": 6.68, "rev-vdW-DF2": 5.9}, {"member": "Ge4Se3S (P-1)", "r²SCAN+rVV10": 3.14, "HSE06": 3.32, "rev-vdW-DF2": 3.26}, {"member": "Sb2Se3 (Pnma)", "r²SCAN+rVV10": 4.15, "HSE06": 4.26, "rev-vdW-DF2": 4.12}, {"member": "WSe2 (P6_3/mmc)", "r²SCAN+rVV10": 3.16, "rev-vdW-DF2": 3.04}, {"member": "Ge4SeS3 (P-1)", "r²SCAN+rVV10": 3.1, "rev-vdW-DF2": 3.17}, {"member": "As2Se3 (P2_1/c)", "r²SCAN+rVV10": 3.09, "HSE06": 2.93, "rev-vdW-DF2": 3.08}, {"member": "GeSe2 (I-42d)", "r²SCAN+rVV10": 4.24, "HSE06": 4.26, "rev-vdW-DF2": 3.91}, {"member": "ZnSe (F-43m)", "r²SCAN": 5.51, "HSE06": 5.82, "rev-vdW-DF2": 4.95}, {"member": "MgZn7Se8 (F-43m)", "r²SCAN": 5.45, "HSE06": 5.75, "rev-vdW-DF2": 5.06}, {"member": "MgZn3Se4 (P-43m)", "r²SCAN": 5.59, "HSE06": 5.88, "rev-vdW-DF2": 5.16}, {"member": "Zn4SeS3 (P-43m)", "r²SCAN": 5.41, "HSE06": 5.66, "rev-vdW-DF2": 4.98}], "agreement": {"margin": 0.1, "all methods": {"on_each_member's_sign": {"agree": 17, "disagree": 0}, "on_each_pair's_order": {"agree": 95, "disagree": 1, "too_close_to_tell": 24}}, "r²SCAN+rVV10 against rev-vdW-DF2": {"on_each_member's_sign": {"agree": 13, "disagree": 0}, "on_each_pair's_order": {"agree": 62, "disagree": 0, "too_close_to_tell": 16}, "mean_difference": 0.0815, "mean_absolute_difference_as_percent_of_the_mean_size": 4.6, "mean_absolute_difference_in_changes_between_members_as_percent_of_their_mean_size": 24.6}, "HSE06 against rev-vdW-DF2": {"on_each_member's_sign": {"agree": 13, "disagree": 0}, "on_each_pair's_order": {"agree": 65, "disagree": 1, "too_close_to_tell": 12}, "mean_difference": 0.405, "mean_absolute_difference_as_percent_of_the_mean_size": 9.8, "mean_absolute_difference_in_changes_between_members_as_percent_of_their_mean_size": 35.9}, "r²SCAN against rev-vdW-DF2": {"on_each_member's_sign": {"agree": 4, "disagree": 0}, "on_each_pair's_order": {"agree": 1, "disagree": 0, "too_close_to_tell": 5}, "mean_difference": 0.452, "mean_absolute_difference_as_percent_of_the_mean_size": 9.0, "mean_absolute_difference_in_changes_between_members_as_percent_of_their_mean_size": 71.8}}}]}